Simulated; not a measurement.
{"formula": "TlAg2IBr2", "space_group": "P2_1/m", "property": "orbital make-up of the electronic states", "method": {"name": "r²SCAN+rVV10, with Löwdin's projections of the states", "program": "our DFT code", "known_error": "In our tests on 61 crystals, our DFT code and VASP agreed within 0.05 eV on a centre and 1 point on a share nine times in ten, but another choice of orbitals often changes a share by 10 to 60% of itself, and typically moves a centre by 0.1 eV, or by 0.3 for an early metal's d and 0.7 for a metal's p."}, "notes": ["Our DFT code projects the states on free atoms' orbitals, made orthogonal by Löwdin's method, and our own script averages over energy, so counts and shares are approximate.", "A shell's centre is the mean energy of the middle 80% of its filled states, over all its element's atoms, and its marks are the means around their 10% and 90% points. Its count includes its share of the bonds, so a formally empty shell has one too.", "The shares of the highest filled and the lowest empty state are means over any states that are degenerate with them. Those within 0.3 eV can differ, since a flatter band nearby can outweigh that state.", "These states are calculated without spin–orbit coupling, which would split Br 4p, I 5p and Tl 6p.", "The remaining notes are on the crystal's structure and ground state.", "r²SCAN+rVV10 puts Cu's and Ag's filled d levels too high, so such a compound's gap is typically 1 to 2 eV too narrow, and can close.", "With spin–orbit coupling a gap in r²SCAN+rVV10 is usually too narrow, so it needn't be nearer the real one than the gap without."], "caution": "Some of these results are doubtful; see the notes after them.", "values": {"filled_shells": {"Tl 6s": {"electrons_per_atom": 2.0, "centre_eV": -3.75, "lower_mark_eV": -4.9, "upper_mark_eV": -0.7}, "Tl 6p": {"electrons_per_atom": 0.8, "centre_eV": null, "lower_mark_eV": null, "upper_mark_eV": -0.8}, "Ag 4d": {"electrons_per_atom": 9.9, "centre_eV": -2.9, "lower_mark_eV": -4.0, "upper_mark_eV": -1.0}, "I 5p": {"electrons_per_atom": 5.3, "centre_eV": -2.07, "lower_mark_eV": -4.2, "upper_mark_eV": -0.3}, "Br 4p": {"electrons_per_atom": 5.5, "centre_eV": -1.83, "lower_mark_eV": -4.0, "upper_mark_eV": -0.3}}, "shares_within_0.3_eV_of_the_valence_band_top_percent": {"Br 4p": 47, "I 5p": 25, "Ag 4d": 21, "Tl 6s": 4, "Tl 6p": 1, "the rest": 1}, "shares_within_0.3_eV_of_the_conduction_band_bottom_percent": {"I 5p": 17, "Tl 6p": 17, "Br 4p": 10, "Tl 6s": 2, "Ag 4d": 2, "the rest": 53}, "shares_of_the_highest_filled_state_percent": {"Br 4p": 46, "I 5p": 24, "Ag 4d": 17, "Tl 6s": 12}, "shares_of_the_lowest_empty_state_percent": {"Tl 6p": 25, "I 5p": 12, "Br 4p": 12, "Ag 4d": 2, "Tl 6s": 1, "the rest": 49}}, "structure": {"cell": {"a": 7.743, "b": 5.754, "c": 8.597, "beta": 108.25}, "sites": [["Tl", "2e", 0.1674, 0.25, 0.352], ["Ag", "4f", 0.3997, 0.4998, 0.8291], ["I", "2e", 0.7389, 0.25, 0.9349], ["Br", "2e", 0.0885, 0.25, 0.6922], ["Br", "2e", 0.6107, 0.25, 0.4383]], "relaxed_in": "r²SCAN+rVV10", "starting_structure": "a calculated one from the Alexandria database"}, "ground_state": {"method": "r²SCAN+rVV10", "program": "our DFT code", "energy_above_hull_meV_per_atom": 27, "magnetic_order": "none"}, "notes_on_the_results": {"notes": ["Part of Tl 6p lies far down, among the s bands, which pull its lower mark down to −14.2 eV, and can pull its centre too, which comes out at −4.02 eV, so neither is given as a value.", "Energies are from the valence-band top, and states are counted down to −12 eV, or −17 for Tl 6s, Tl 6p, I 5p and Br 4p. A shell may have gaps between its marks, so its centre is a mean and needn't be a level. Weight in a distant band can pull a mark far out, and the centre too.", "The rest of the states lies in shells that aren't named, such as most elements' outer s, or in no orbital, as between the atoms. At the conduction-band bottom it is so large that the named shells are a poor description. Most metals' empty p shells aren't projected on, so their neighbours' counts and shares take in part of that weight.", "The remaining notes are on the crystal's structure and ground state.", "The crystal's relaxation moved far from the starting structure."]}, "run_times": {"this_property": ["Our DFT code, r²SCAN+rVV10 single point with density of states (12 atoms, 60 k-points, 560-point k-mesh for the density of states): 23 s on 16 vCPUs (AMD EPYC)."]}}